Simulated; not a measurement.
{"formula": "Na3La2PuSe6", "space_group": "C2/m", "property": "magnetic ground state among collinear orders", "method": {"name": "r²SCAN+rVV10", "program": "dft", "known_error": "On compounds of Ce, Yb and the actinides in our tests, it told rightly whether a magnet has a net moment or is an antiferromagnet in 29 of 41, and gave moments to 30 of 43 that have no magnetic order."}, "notes": ["The moments are spins alone, and a site's is that within a sphere whose radius is about 0.4 of its atom's shortest bond.", "The values with spin–orbit coupling rest on a further run, with no atom moved and the spins started along c. All the others leave it out. A small change in an actinide's spin doesn't show that the coupling matters little.", "A partly filled 5f shell has several states in r²SCAN, and a calculation can end in one that is up to 0.1 eV per atom above the lowest, with another gap and another ranking of the magnetic orders.", "The moments on plutonium are the spins alone, without the orbital moment, which opposes the spin and is usually as large or larger. The real moments on plutonium, and their order, may be quite different, or they may vanish. With five 5f electrons plutonium's real moment is about 1 μB at most, and with six it is zero, so a larger spin here doesn't mean a larger real moment.", "r²SCAN puts the filled 5f levels of plutonium too high and the empty ones too low, so the real gap may be much wider than r²SCAN's.", "With spin–orbit coupling a gap in r²SCAN+rVV10 is usually too narrow, so it needn't be nearer the real one than the gap without."], "caution": "Some of these results are doubtful; see the notes after them.", "structure": {"cell": {"a": 7.48, "b": 12.915, "c": 7.266, "beta": 110.01}, "sites": [["Na", "2a", 0, 0, 0], ["Na", "4g", 0, 0.3332, 0], ["La", "4h", 0, 0.1666, 0.5], ["Pu", "2d", 0, 0.5, 0.5], ["Se", "4i", 0.2529, 0, 0.7397], ["Se", "8j", 0.2437, 0.3367, 0.7408]], "relaxed_in": "r²SCAN+rVV10", "starting_structure": "a calculated one from the Alexandria database"}, "values": {"magnetic_order": "ferromagnetic", "kind_of_order_is_decided_in_this_method": false, "net_moment_μB_per_formula_unit": 5.0, "magnetisation_T": 0.18, "site_moments_μB": {"Pu": 4.82}, "with_spin_orbit": {"sizes_of_spin_moments_μB": {"Pu": 4.65}, "net_spin_moment_μB_per_formula_unit": 4.86}, "without_it_on_the_same_k_points": {"sizes_of_spin_moments_μB": {"Pu": 4.82}, "net_spin_moment_μB_per_formula_unit": 5.0}, "list_of_orders": [{"order": "spins opposed in none of the Pu–Pu pairs at 7.27 Å and half at 7.46 Å", "energy_meV_per_magnetic_atom": 0.0}, {"order": "parallel spins", "energy_meV_per_magnetic_atom": 0}, {"order": "spins opposed in none of the Pu–Pu pairs at 7.27 Å and all at 7.46 Å", "energy_meV_per_magnetic_atom": 0.0}, {"order": "spins opposed in all of the Pu–Pu pairs at 7.27 Å and all at 7.46 Å", "energy_meV_per_magnetic_atom": 0.1}]}, "ground_state": {"method": "r²SCAN+rVV10", "program": "dft", "energy_above_hull_meV_per_atom": 1}, "notes_on_the_results": {"notes": ["By their coarse meshes of k-points, the list's energies can be several meV off.", "The magnetic order is undecided, since the lowest states are too close to rank with confidence. One of them has opposed spins and no net moment, and the values are for another. The spins lie 7.3 Å or more apart and hardly couple, so they would be paramagnetic at all but the lowest temperatures.", "This is the lowest state found from six collinear starts. The list's distances and energies, per Pu, are from rougher runs with fewer k-points, on the structure relaxed from parallel spins. With the two compared states relaxed and with the full k-points, the best other state lies 0.2 meV per Pu higher. The list leaves out further states, from +0.4 up."]}}